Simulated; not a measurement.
{"formula": "SrF2", "space_group": "Fm-3m", "property": "the electronic permittivity and Born charges in a chosen functional, on the same structure", "method": {"name": "the electrons' response, starting from the crystal as relaxed in r²SCAN", "program": "our DFT code", "settings": {"functional": "hse06"}, "run_in": "HSE06", "as_run": ["Our DFT code calculated the response to a field by perturbation theory in HSE06, on the structure from r²SCAN."], "by_quantity": ["birefringence: HSE06, on the structure from r²SCAN, of the electrons alone, at long wavelengths; in size", "electronic permittivity: HSE06, on the structure from r²SCAN", "refractive index: HSE06, on the structure from r²SCAN, of the electrons alone, at long wavelengths"], "in_general": "Perturbation theory in the chosen functional, with no U, gives the electrons' response to a uniform field, with local fields and exchange and correlation. The structure and magnetic order stay the ground state's, so a difference between functionals is the electrons' alone. Against about 20 crystals' measurements, the mean permittivity in PBEsol was typically 10% high, in r²SCAN 4% high and in HSE06 2% off, more at narrow gaps. Our DFT code, or in a repeat VASP, gives the permittivity and the Born charges, and our own scripts impose the crystal's symmetry and the charges' sum rule, and take square roots for the indices."}, "notes": ["Our DFT code calculated the response to a field by perturbation theory in HSE06, on the structure from r²SCAN."], "structure": {"cell": {"a": 5.791}, "sites": [["Sr", "4a", 0, 0, 0], ["F", "8c", 0.25, 0.25, 0.25]], "relaxed_in": "r²SCAN", "starting_structure": "a measured one from the Crystallography Open Database"}, "values": {"electronic_permittivity_in_HSE06": 2.1, "refractive_index_in_HSE06": 1.449, "birefringence_in_HSE06": 0}, "notes_on_the_results": {"notes": ["Electronic permittivity ε∞, with the ions held: 2.10. Well below the gap and above the vibrations, the mean gives a refractive index of 1.449.", "Born charges in e, as means over directions: Sr +2.39, F −1.20."]}, "run_times": {"this_calculation": ["Our DFT code, HSE06 single point (3 atoms, 4×4×4 k-mesh): 2 s on 16 vCPUs (Intel Xeon).", "Our DFT code, HSE06 DFPT permittivity and Born charges with their ground state (3 atoms, 4×4×4 k-mesh): 13 s on 16 vCPUs (Intel Xeon).", "Together these used 4.0 vCPU-minutes."]}}